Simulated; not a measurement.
{"formula": "SbOF", "space_group": "Pbca", "property": "band gap", "method": {"name": "HSE06, without phonons or spin–orbit coupling, but for the values that name the coupling", "program": "dft", "known_error": "In our tests on crystals other than halides to which it gave 4 to 6 eV, HSE06 missed 14 measured band gaps by 0.4 eV on average, nearly always too narrow, and 28 edges of absorption by as much, either way."}, "notes": ["The change that spin–orbit coupling makes to the gap is from HSE06 made self-consistent with it."], "structure": {"cell": {"a": 5.447, "b": 12.181, "c": 11.657}, "sites": [["Sb", "8c", 0.1826, 0.2104, 0.1452], ["Sb", "8c", 0.2215, 0.5079, 0.3871], ["O", "8c", 0.0702, 0.0858, 0.0463], ["O", "8c", 0.1276, 0.6247, 0.2631], ["F", "8c", -0.0037, 0.6911, 0.0535], ["F", "8c", -0.0009, 0.091, 0.8031]], "relaxed_in": "r²SCAN+rVV10", "starting_structure": "a calculated one from the Materials Project"}, "values": {"band_gap_eV": 4.37, "gap_type": "direct", "valence_top_at": "Γ", "conduction_bottom_at": "Γ", "least_direct_gap_eV": 4.37, "band_gap_with_spin_orbit_eV": 4.34, "least_direct_gap_with_spin_orbit_eV": 4.34}, "ground_state": {"method": "r²SCAN+rVV10", "program": "dft", "energy_above_hull_meV_per_atom": 0, "band_gap_eV": 3.63, "band_gap_with_spin_orbit_eV": 3.6, "magnetic_order": "none"}, "run_times": {"this_property": ["HSE06 single point with band energies (48 atoms, 8 k-points, bands at 4 k-points): 40 s on 32 vCPUs (AMD EPYC).", "HSE06 single point (48 atoms, 6 k-points): 15 s on 16 vCPUs (AMD EPYC).", "HSE06+SOC single point (48 atoms, 6 k-points): 1.9 min on 32 vCPUs (AMD EPYC).", "Together these used 87 vCPU-minutes."]}}